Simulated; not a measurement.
{"material": "amorphous SiO₂/largely crystalline HfO₂ with an oxide layer of 75% Sr and 25% Tc", "family": "dipole layers between amorphous silica and largely crystalline hafnia", "design": {"dopant": "Tc", "codopant": "Sr", "share": 75}, "added_cations_1e14_per_cm2": {"Sr": 5.44, "Tc": 1.81}, "method": "Learned potentials made this structure. NEP89 quenched the two films, and PET-MAD relaxed them, and then, with every mass set to 25 u, melted the middle of the stack at 5000 K, held it at 3200 K for 4.5 ps, cooled it to 1400 K in 9 ps and then to 100 K, and relaxed it. r²SCAN at 500 eV (PAW, Γ point, dipole correction) then relaxed it for up to 12 steps, towards 0.12 eV/Å. Atoms tagged 0 stayed where the potentials put them, and those tagged 2 moved as one body. The undoped stacks' and crystalline oxides' values were calculated beforehand in the DFT code, with the same PAW files. A threshold shift is the vacuum step of a blank, which is the same stack with a layer of HfO₂, less this stack's. In trials with Tc alone, no chain of bonds joined the silica to the hafnia in 8 of 11 cells. The shift of such a cell is that of two separate faces with the oxide between them, and not of a bonded gate stack.", "check_against_measurements": "This method missed its check: for six elements, differences between mean shifts were 0.32 V off, where 0.25 was allowed and predicting no change gives 0.44. That supports a large change's direction, and not its size. The other quantities are unchecked. Measured with Sr alone, in other stacks: the most negative of five caps of unknown dose (Kirsch et al., Applied Physics Letters, 2008), whose shifts were 0.25 to 0.6 V in size (Sivasubramani et al., VLSI Symposium 2007). No measured shift was compared for Tc.", "limits": "There is no silicon channel, gate metal or fixed charge, and the layer was put at the interface by hand. The potentials have no explicit long-range electrostatics. PET-MAD's energies favour large dipoles more than r²SCAN's do, so it probably exaggerates differences between layers. The slab's free faces can set its gap. The melt's height is fixed by an assumed volume for each oxide, which the added thickness mostly repeats.", "note": "This is one small glass. Its step scatters from glass to glass by 0.6 to 1.2 V, depending on the layer, so only the mean of many is a prediction. A state's shares are as the DFT code divides it among the atoms, and another division would give other shares.", "zero_of_the_shifts": "The blank only adds HfO₂ to HfO₂, which should shift nothing, yet its vacuum step lies 0.26 ± 0.05 V from that of the stack with no layer, for an unknown cause. So the zero of these shifts is unsure by about that much, and those from the blank were mostly more negative than the measured ones.", "threshold_shift_of_all_cells_V": {"mean": -0.883, "standard_error": 0.09, "cells": 110, "mean_from_the_stack_with_no_layer": -0.602}, "r2SCAN": {"vacuum_step_hafnia_less_silica_eV": -0.289, "slab_gap_eV": 0.912, "highest_filled_state_shares": {"O": 0.93, "Si": 0.0, "Hf": 0.03, "Sr": 0.04, "Tc": 0.0}, "lowest_empty_state_shares": {"O": 0.5, "Si": 0.0, "Hf": 0.01, "Sr": 0.01, "Tc": 0.49}, "threshold_shift_V": -1.71, "largest_force_left_eV_per_angstrom": 0.489, "dopants": {"Sr": {"effective_coordination_number": 5.41, "oxygen_bond_angstrom": 2.513, "share_of_its_oxygens_on_Si": 0.19, "share_of_its_oxygens_on_Hf": 0.65}, "Tc": {"effective_coordination_number": 3.94, "oxygen_bond_angstrom": 1.715, "share_of_its_oxygens_on_Si": 0.0, "share_of_its_oxygens_on_Hf": 0.12}}, "Si_O_Si_bridges": 48, "oxygens_on_one_Si": 1, "O_O_bonds": 0}, "HSE06_on_that_structure": {"vacuum_step_hafnia_less_silica_eV": -0.339, "slab_gap_eV": 1.852}, "structure_from_the_learned_potentials": {"cell_angstrom": [10.5, 10.5, 30.0], "elements": "O O O O Si O O Si O O O Si O O Si O O Si O O O O O O O O O O Si O Si O Si O O Si O Si O O O O Si O Si O O Si O O Si Si Si O O Si O O O O O Si Si O Si Si O Si Si Si O O O O O O O O O O O Hf Hf O Hf Hf O O O O O O O O O O O O O Hf O Hf O Hf O O O Hf O O O O Hf O O O O O Hf O Hf O Hf Hf Hf Hf Hf Hf Hf Hf O O O Hf Hf O O Hf O O O Hf O Hf Sr O O Sr Sr O O O Sr Tc O Sr O O O O O Sr O O Tc", "tags": "101111010100111100110011010010011000100010010101010101110000000101001001112111112221212111222121222222121211122211112212112111112122122222221112111111111111111111111", "positions_angstrom": [[1.277, 1.946, 9.897], [8.316, 8.392, 5.438], [5.35, 5.867, 12.908], [1.255, 0.38, 12.036], [1.371, 1.921, 11.518], [8.588, 4.682, 12.169], [6.318, 6.711, 5.259], [4.353, 2.428, 11.399], [1.421, 1.264, 5.513], [4.958, 3.873, 11.614], [6.534, 1.057, 5.938], [5.37, 5.598, 5.951], [4.232, 9.698, 10.294], [4.211, 5.315, 9.767], [8.496, 8.872, 11.484], [0.112, 2.812, 12.038], [9.181, 1.003, 5.579], [1.27, 0.757, 8.81], [6.545, 0.588, 10.129], [7.535, 10.008, 12.233], [0.269, 9.429, 5.714], [5.67, 9.144, 5.746], [7.966, 7.432, 12.079], [3.237, 7.57, 8.901], [2.613, 5.385, 7.554], [6.628, 5.675, 10.642], [7.86, 4.992, 8.115], [8.038, 2.604, 7.296], [5.084, 5.573, 11.264], [3.978, 0.631, 5.714], [2.709, 4.539, 6.17], [9.153, 6.166, 10.089], [3.528, 8.22, 10.348], [3.137, 3.019, 6.467], [5.168, 0.045, 8.011], [8.206, 8.943, 8.338], [1.044, 9.874, 9.615], [0.126, 0.5, 6.097], [1.202, 4.577, 5.578], [2.591, 0.856, 7.883], [2.837, 2.409, 12.014], [9.595, 8.329, 7.76], [6.825, 8.054, 6.021], [4.566, 7.31, 11.17], [2.78, 1.459, 6.382], [4.286, 1.795, 9.907], [8.992, 4.563, 5.776], [8.049, 5.972, 11.281], [10.44, 6.802, 5.785], [5.456, 1.458, 12.25], [10.389, 5.257, 6.258], [1.017, 9.512, 11.195], [3.793, 6.082, 8.395], [10.079, 8.975, 11.721], [9.32, 3.602, 9.887], [6.924, 0.966, 11.66], [3.939, 5.173, 5.282], [8.042, 10.459, 7.773], [7.034, 8.044, 7.65], [0.086, 0.824, 7.709], [4.993, 6.322, 7.352], [9.786, 8.22, 6.144], [7.77, 4.099, 6.766], [8.159, 8.915, 9.927], [9.235, 4.966, 8.985], [5.036, 0.396, 9.542], [6.305, 4.276, 6.107], [5.329, 0.082, 6.388], [9.155, 3.292, 11.475], [7.97, 1.132, 6.661], [10.423, 5.112, 7.893], [2.208, 8.422, 11.333], [1.73, 6.823, 20.419], [10.01, 1.902, 18.929], [5.812, 7.102, 24.686], [9.816, 7.113, 21.113], [7.17, 7.165, 20.837], [9.865, 3.549, 21.143], [4.777, 0.089, 21.144], [9.638, 6.947, 14.263], [8.574, 1.85, 22.924], [1.854, 8.847, 24.313], [4.44, 0.099, 23.214], [9.024, 7.234, 16.925], [9.688, 3.601, 23.213], [0.456, 5.24, 20.583], [5.852, 5.345, 22.73], [4.867, 8.814, 19.205], [7.496, 8.862, 18.816], [9.992, 10.451, 17.169], [8.254, 7.097, 24.739], [3.002, 0.098, 24.737], [3.325, 5.349, 22.925], [7.106, 5.885, 18.642], [0.561, 7.1, 24.685], [2.065, 1.322, 19.15], [5.812, 3.598, 24.688], [0.604, 8.847, 22.728], [3.002, 3.598, 24.741], [1.854, 5.348, 24.313], [8.253, 0.098, 24.737], [7.106, 8.847, 24.314], [4.666, 7.124, 21.168], [1.854, 1.846, 24.313], [10.034, 8.653, 19.028], [0.602, 5.349, 22.727], [10.23, 0.092, 20.913], [8.726, 0.049, 18.885], [2.343, 9.204, 19.672], [3.325, 1.85, 22.924], [8.576, 8.848, 22.924], [8.574, 5.349, 22.923], [3.434, 7.296, 19.523], [5.092, 3.121, 16.543], [4.654, 3.561, 21.092], [6.611, 1.526, 14.848], [8.253, 3.6, 24.74], [5.852, 1.84, 22.731], [0.908, 1.24, 17.487], [0.602, 1.839, 22.729], [3.678, 10.376, 18.498], [6.967, 3.563, 20.14], [7.105, 1.846, 24.315], [6.207, 9.056, 20.663], [0.683, 8.721, 20.632], [5.964, 5.379, 20.462], [0.676, 2.068, 20.572], [8.545, 7.114, 19.347], [4.439, 3.6, 23.217], [5.862, 1.915, 20.606], [3.002, 7.098, 24.738], [5.853, 8.846, 22.73], [10.435, 3.887, 14.489], [9.69, 0.099, 23.212], [7.105, 5.348, 24.315], [3.325, 8.848, 22.924], [0.562, 3.6, 24.683], [4.44, 7.1, 23.214], [5.812, 0.099, 24.686], [0.561, 0.099, 24.685], [4.95, 10.134, 16.876], [5.98, 1.354, 16.627], [9.848, 5.525, 18.977], [9.69, 7.099, 23.212], [8.299, 3.748, 18.221], [7.326, 0.323, 20.49], [2.28, 10.439, 16.982], [3.578, 3.539, 18.49], [5.739, 3.695, 14.25], [3.184, 7.528, 17.574], [4.515, 5.624, 19.09], [4.856, 1.502, 18.868], [5.634, 7.699, 17.245], [8.44, 6.651, 15.411], [1.484, 3.073, 16.67], [1.008, 8.305, 16.986], [1.699, 3.778, 20.092], [8.065, 2.107, 11.759], [2.701, 4.226, 14.338], [7.594, 1.316, 17.84], [8.01, 4.989, 15.545], [5.629, 8.182, 13.115], [1.143, 5.846, 15.986], [6.966, 7.546, 15.069], [1.331, 4.278, 15.337]]}, "structure_after_r2SCAN": {"cell_angstrom": [10.5, 10.5, 30.0], "elements": "O O O O Si O O Si O O O Si O O Si O O Si O O O O O O O O O O Si O Si O Si O O Si O Si O O O O Si O Si O O Si O O Si Si Si O O Si O O O O O Si Si O Si Si O Si Si Si O O O O O O O O O O O Hf Hf O Hf Hf O O O O O O O O O O O O O Hf O Hf O Hf O O O Hf O O O O Hf O O O O O Hf O Hf O Hf Hf Hf Hf Hf Hf Hf Hf O O O Hf Hf O O Hf O O O Hf O Hf Sr O O Sr Sr O O O Sr Tc O Sr O O O O O Sr O O Tc", "tags": "101111010100111100110011010010011000100010010101010101110000000101001001112111112221212111222121222222121211122211112212112111112122122222221112111111111111111111111", "positions_angstrom": [[1.276, 1.941, 9.904], [8.316, 8.392, 5.438], [5.748, 5.787, 12.759], [1.317, 0.373, 12.025], [1.375, 1.924, 11.528], [8.546, 4.643, 12.15], [6.318, 6.711, 5.259], [4.346, 2.422, 11.436], [1.421, 1.264, 5.513], [4.967, 3.874, 11.555], [6.534, 1.057, 5.938], [5.37, 5.598, 5.951], [4.281, 9.606, 10.307], [4.265, 5.293, 9.722], [8.501, 8.871, 11.475], [0.076, 2.76, 12.036], [9.181, 1.003, 5.579], [1.27, 0.757, 8.81], [6.521, 0.556, 10.183], [7.537, 9.978, 12.256], [0.269, 9.429, 5.714], [5.67, 9.144, 5.746], [8.012, 7.42, 12.061], [3.244, 7.537, 8.959], [2.613, 5.385, 7.554], [6.684, 5.705, 10.46], [7.86, 4.992, 8.115], [8.038, 2.604, 7.296], [5.192, 5.541, 11.179], [3.978, 0.631, 5.714], [2.709, 4.539, 6.17], [9.193, 6.146, 10.103], [3.542, 8.155, 10.423], [3.137, 3.019, 6.467], [5.168, 0.045, 8.011], [8.206, 8.943, 8.338], [1.072, 9.869, 9.608], [0.126, 0.5, 6.097], [1.202, 4.577, 5.578], [2.591, 0.856, 7.883], [2.823, 2.461, 12.041], [9.595, 8.329, 7.76], [6.825, 8.054, 6.021], [4.513, 7.201, 11.294], [2.78, 1.459, 6.382], [4.251, 1.713, 9.974], [8.992, 4.563, 5.776], [8.041, 5.961, 11.263], [10.44, 6.802, 5.785], [5.463, 1.487, 12.31], [10.389, 5.257, 6.258], [1.04, 9.511, 11.189], [3.793, 6.082, 8.395], [10.08, 9.021, 11.687], [9.328, 3.592, 9.866], [6.916, 0.942, 11.716], [3.939, 5.173, 5.282], [8.042, 10.459, 7.773], [7.034, 8.044, 7.65], [0.086, 0.824, 7.709], [4.993, 6.322, 7.352], [9.786, 8.22, 6.144], [7.77, 4.099, 6.766], [8.149, 8.912, 9.921], [9.235, 4.966, 8.985], [5.034, 0.342, 9.569], [6.305, 4.276, 6.107], [5.329, 0.082, 6.388], [9.145, 3.265, 11.445], [7.97, 1.132, 6.661], [10.423, 5.112, 7.893], [2.202, 8.4, 11.357], [2.648, 7.174, 20.352], [10.905, 2.197, 18.854], [6.728, 7.447, 24.607], [10.726, 7.454, 21.033], [8.07, 7.497, 20.782], [10.785, 3.896, 21.04], [5.666, 0.431, 21.048], [10.153, 6.996, 13.925], [9.49, 2.196, 22.844], [2.77, 9.193, 24.233], [5.356, 0.444, 23.134], [9.834, 7.645, 16.594], [10.604, 3.946, 23.134], [1.38, 5.589, 20.498], [6.768, 5.691, 22.651], [5.728, 9.152, 19.131], [8.372, 9.178, 18.74], [10.904, 10.757, 17.086], [9.169, 7.442, 24.659], [3.918, 0.444, 24.658], [4.241, 5.694, 22.845], [8.044, 6.213, 18.563], [1.477, 7.446, 24.605], [2.974, 1.691, 19.038], [6.728, 3.943, 24.608], [1.52, 9.192, 22.648], [3.918, 3.943, 24.661], [2.769, 5.693, 24.233], [9.169, 0.443, 24.657], [8.022, 9.193, 24.234], [5.563, 7.473, 21.071], [2.77, 2.192, 24.233], [10.899, 8.984, 18.958], [1.518, 5.694, 22.647], [11.159, 0.432, 20.834], [9.61, 0.373, 18.79], [3.187, 9.514, 19.486], [4.241, 2.195, 22.844], [9.492, 9.193, 22.844], [9.489, 5.695, 22.843], [4.339, 7.613, 19.414], [5.89, 3.327, 16.386], [5.562, 3.909, 20.994], [7.277, 1.617, 14.645], [9.169, 3.945, 24.661], [6.768, 2.186, 22.651], [1.782, 1.563, 17.382], [1.518, 2.185, 22.649], [4.566, 10.743, 18.434], [7.881, 3.894, 20.074], [8.021, 2.192, 24.235], [7.083, 9.389, 20.587], [1.577, 9.056, 20.556], [6.87, 5.701, 20.407], [1.58, 2.412, 20.493], [9.441, 7.45, 19.308], [5.355, 3.945, 23.137], [6.769, 2.254, 20.536], [3.918, 7.443, 24.658], [6.769, 9.192, 22.651], [11.58, 4.387, 13.901], [10.606, 0.445, 23.132], [8.021, 5.694, 24.235], [4.241, 9.194, 22.844], [1.478, 3.946, 24.603], [5.356, 7.446, 23.134], [6.728, 0.445, 24.607], [1.477, 0.444, 24.605], [5.83, 10.426, 16.825], [6.851, 1.608, 16.51], [10.798, 5.922, 18.867], [10.606, 7.444, 23.132], [9.277, 4.058, 18.212], [8.223, 0.665, 20.383], [3.179, 10.794, 16.884], [4.506, 3.875, 18.423], [6.261, 3.689, 14.038], [4.094, 7.754, 17.439], [5.448, 5.952, 19.014], [5.792, 1.845, 18.777], [6.605, 8.044, 17.236], [9.218, 6.715, 15.292], [2.022, 3.43, 16.423], [1.898, 8.641, 16.997], [2.597, 4.126, 19.97], [8.047, 2.091, 11.689], [3.764, 4.583, 14.504], [8.517, 1.614, 17.675], [9.248, 5.05, 15.694], [5.808, 7.964, 13.299], [1.9, 6.236, 15.759], [7.556, 7.225, 14.997], [2.186, 4.672, 15.133]]}, "run_times": ["melt and quench of 2 cells with the learned potential PET-MAD, 64 runs (165 atoms): 2,570 to 5,866 s each on 4 vCPUs (AMD EPYC, Intel Xeon).", "r²SCAN relaxation, 127 runs (165 atoms): 171 to 1,228 s each on 16 vCPUs (AMD EPYC, Intel Xeon).", "HSE06 single point, 4 runs (165 atoms): 699 to 2,235 s each on 16 vCPUs (AMD EPYC, Intel Xeon)."]}